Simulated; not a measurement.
{"material": "amorphous Ga₁O₁.₀₉N₀.₂₇ on Ge", "family": "amorphous insulators on silicon, germanium and other cubic channels", "design": {"channel": "Ge", "host": "Ga", "guest": null, "share": 0.4, "nitrogen": 0.2}, "what": "one periodic stack of amorphous Ga₁O₁.₀₉N₀.₂₇ and Ge(001), with two interfaces", "formula": "Ga67Ge88N21O85", "method": "A stack is periodic, with two abrupt interfaces on Ge(001), and has no native oxide, interlayer, hydrogen or fixed charge. The insulator has just enough extra anions to take the electrons of the faces' cut bonds. The insulator was melted and quenched between the faces by the learned potential PET-MAD, with every mass set to 25 u, under restraints that keep the channel whole, its back bonds free of anions, the anions apart and the film unpolarised. Then r²SCAN relaxed it for up to about eight steps at one k-point, with the channel's inner planes held, and lined up the two sides by the potentials at their atoms. The insulator's edges are medians over 6 cells of the glass alone, which PET-MAD quenched and r²SCAN relaxed. They are from PBE0 with 1/ε∞ of exact exchange, in one snapshot of PET-MAD's zero-point and 300 K vibrations. The channel's edges are HSE06's at r²SCAN's lattice, with the valence edge raised as spin–orbit coupling raises r²SCAN's. The code is our DFT code, but for the channel's lattice and spin–orbit shift and the glass's ε∞, which are VASP's.", "check_against_measurements": {"summary": "This method failed its check, against internal photoemission from one group on 12 channels and photoemission from seven groups on silicon. Between channels, a change in the insulator's conduction edge over the channel's valence edge was 0.68 eV off (root mean square), where 0.5 was allowed and predicting no change gives 0.70. A change of insulator was 0.69 eV off for electrons, against 0.64, and 0.87 for holes, against 0.92. Without silica, both were about twice as far off as predicting no change. Against internal photoemission, the conduction edges of insulators other than silica lay 0.5 eV too low on silicon, on average, and 0.5 eV too high on germanium. Barriers for holes were 0.7 eV too high on average, and Al₂O₃'s and HfO₂'s on silicon 0.9 to 2.3 eV too high. Nine of the alloy channels weren't compared, SiGe among them. The channel's gap, which the barrier for electrons subtracts, is unchecked, as are the density, the permittivity and the bonds.", "properties": {}}, "caveats": ["The potential feels no long-range field, and it sets where the ions near the interface end up, and so the interface's dipole. Melting eight pairs again in r²SCAN moved their mean barriers by up to 0.7 eV, and the standard errors leave that out.", "A stack has a gap if r²SCAN gives it over 0.3 eV at its one k-point. The others are averaged in, and the mean is unsound if they are the majority.", "By our own rule, a cell is partly crystallised if its cations' strongest Bragg peak is over half a perfect crystal's. Glassy ones have 0.15 to 0.4 of it, and some lie between.", "The hybrid's gaps of these glasses can miss those of real films by about 2 eV either way. Silica's is 9.9 eV against a measured 8.9 (Afanas'ev and Stesmans, 2000)."], "this_stack": {"electron_barrier_ev": 0.698, "hole_barrier_ev": 2.319, "r2scan_gap_at_one_k_point_ev": 0.568}, "mean_of_all_stacks": {"electron_barrier_ev": 0.213, "hole_barrier_ev": 2.801, "percent_with_a_gap": 60.0}, "partly_crystallised": false, "strongest_bragg_peak_of_the_cations": 0.155, "mean_atom_of_the_channel_faces": {"bonds_to_insulator_anions": 2.0, "bonds_to_insulator_cations": 0.125, "bonds_along_the_face": 0.0, "share_with_under_four_bonds": 0.0}, "largest_force_left_ev_angstrom": 0.107, "quench_ps": 14.4, "structure_from_learned_potential": {"lattice_angstrom": [[11.361, 0.0, 0.0], [0.0, 11.361, 0.0], [0.0, 0.0, 34.413]], "sites_fractional": [["Ge", 0.9904, 0.9936, 0.405], ["Ge", 0.277, 0.2487, 0.4111], ["Ge", 0.9828, 0.4854, 0.4161], ["Ge", 0.2656, 0.7684, 0.4291], ["Ge", 0.4664, 0.9894, 0.4164], ["Ge", 0.7798, 0.2704, 0.4061], ["Ge", 0.4677, 0.4825, 0.4179], ["Ge", 0.788, 0.7803, 0.4142], ["Ge", 0.1258, 0.3713, 0.3753], ["Ge", 0.3806, 0.1212, 0.3665], ["Ge", 0.1416, 0.8686, 0.3755], ["Ge", 0.3635, 0.634, 0.3778], ["Ge", 0.6216, 0.3824, 0.3744], ["Ge", 0.8808, 0.1308, 0.3635], ["Ge", 0.625, 0.8814, 0.3772], ["Ge", 0.8841, 0.6303, 0.3721], ["Ge", 0.0106, 0.2565, 0.3283], ["Ge", 0.2489, 0.9973, 0.3299], ["Ge", 0.0087, 0.7537, 0.3314], ["Ge", 0.2493, 0.5017, 0.3334], ["Ge", 0.507, 0.2543, 0.3301], ["Ge", 0.7449, 0.9988, 0.3305], ["Ge", 0.5019, 0.7499, 0.3344], ["Ge", 0.7505, 0.505, 0.3323], ["Ge", 0.125, 0.125, 0.2889], ["Ge", 0.375, 0.375, 0.2889], ["Ge", 0.125, 0.625, 0.2889], ["Ge", 0.375, 0.875, 0.2889], ["Ge", 0.625, 0.125, 0.2889], ["Ge", 0.875, 0.375, 0.2889], ["Ge", 0.625, 0.625, 0.2889], ["Ge", 0.875, 0.875, 0.2889], ["Ge", 0.0, 0.0, 0.2476], ["Ge", 0.25, 0.25, 0.2476], ["Ge", 0.0, 0.5, 0.2476], ["Ge", 0.25, 0.75, 0.2476], ["Ge", 0.5, 0.0, 0.2476], ["Ge", 0.75, 0.25, 0.2476], ["Ge", 0.5, 0.5, 0.2476], ["Ge", 0.75, 0.75, 0.2476], ["Ge", 0.125, 0.375, 0.2063], ["Ge", 0.375, 0.125, 0.2063], ["Ge", 0.125, 0.875, 0.2063], ["Ge", 0.375, 0.625, 0.2063], ["Ge", 0.625, 0.375, 0.2063], ["Ge", 0.875, 0.125, 0.2063], ["Ge", 0.625, 0.875, 0.2063], ["Ge", 0.875, 0.625, 0.2063], ["Ge", 0.0, 0.25, 0.1651], ["Ge", 0.25, 0.0, 0.1651], ["Ge", 0.0, 0.75, 0.1651], ["Ge", 0.25, 0.5, 0.1651], ["Ge", 0.5, 0.25, 0.1651], ["Ge", 0.75, 0.0, 0.1651], ["Ge", 0.5, 0.75, 0.1651], ["Ge", 0.75, 0.5, 0.1651], ["Ge", 0.125, 0.125, 0.1238], ["Ge", 0.375, 0.375, 0.1238], ["Ge", 0.125, 0.625, 0.1238], ["Ge", 0.375, 0.875, 0.1238], ["Ge", 0.625, 0.125, 0.1238], ["Ge", 0.875, 0.375, 0.1238], ["Ge", 0.625, 0.625, 0.1238], ["Ge", 0.875, 0.875, 0.1238], ["Ge", 0.0038, 0.0004, 0.0827], ["Ge", 0.2494, 0.2474, 0.0809], ["Ge", 0.9994, 0.5039, 0.081], ["Ge", 0.2475, 0.7483, 0.0825], ["Ge", 0.5088, 0.9985, 0.0823], ["Ge", 0.7552, 0.2456, 0.0819], ["Ge", 0.5001, 0.5039, 0.0833], ["Ge", 0.7512, 0.7497, 0.0792], ["Ge", 0.1261, 0.3806, 0.0398], ["Ge", 0.3857, 0.1226, 0.0422], ["Ge", 0.1302, 0.8799, 0.0423], ["Ge", 0.3771, 0.6299, 0.0416], ["Ge", 0.6423, 0.3912, 0.0456], ["Ge", 0.8836, 0.1197, 0.0391], ["Ge", 0.6381, 0.8879, 0.037], ["Ge", 0.8829, 0.6302, 0.0364], ["Ge", 0.9879, 0.2647, 0.9974], ["Ge", 0.283, 0.9751, 0.0025], ["Ge", 0.9926, 0.7819, 0.9982], ["Ge", 0.2781, 0.482, 1.0], ["Ge", 0.5015, 0.2773, 0.0094], ["Ge", 0.7869, 0.9936, 0.9893], ["Ge", 0.4894, 0.7725, 0.0032], ["Ge", 0.7772, 0.4816, 0.9958], ["O", 0.7608, 0.3359, 0.9019], ["Ga", 0.1031, 0.0569, 0.4969], ["O", 0.8916, 0.2803, 0.5024], ["Ga", 0.7685, 0.4537, 0.5654], ["O", 0.4635, 0.5721, 0.6346], ["O", 0.6869, 0.0931, 0.8553], ["O", 0.6126, 0.3607, 0.8209], ["O", 0.1463, 0.4102, 0.5757], ["N", 0.8269, 0.0573, 0.5878], ["O", 0.0473, 0.5092, 0.8065], ["Ga", 0.1899, 0.3428, 0.9307], ["N", 0.3846, 0.8699, 0.4423], ["O", 0.9484, 0.7448, 0.7958], ["O", 0.6625, 0.4351, 0.6084], ["N", 0.5063, 0.0587, 0.4631], ["Ga", 0.0673, 0.4837, 0.8595], ["N", 0.8584, 0.3934, 0.4315], ["O", 0.9649, 0.1697, 0.7235], ["O", 0.7277, 0.1183, 0.6933], ["Ga", 0.399, 0.4617, 0.6671], ["O", 0.3898, 0.9883, 0.8929], ["O", 0.4613, 0.4745, 0.9214], ["Ga", 0.8018, 0.0243, 0.8934], ["O", 0.8956, 0.8886, 0.4275], ["N", 0.0556, 0.0307, 0.6496], ["Ga", 0.8376, 0.889, 0.5904], ["Ga", 0.2716, 0.9962, 0.5611], ["O", 0.098, 0.3434, 0.8845], ["Ga", 0.3694, 0.708, 0.6221], ["Ga", 0.9448, 0.7426, 0.7388], ["O", 0.0707, 0.1941, 0.8028], ["N", 0.1673, 0.3714, 0.7391], ["Ga", 0.8047, 0.5253, 0.9072], ["O", 0.0364, 0.4899, 0.6557], ["Ga", 0.8541, 0.8597, 0.8172], ["Ga", 0.6473, 0.0002, 0.6446], ["O", 0.7847, 0.8964, 0.6448], ["O", 0.033, 0.0869, 0.4454], ["Ga", 0.0898, 0.8697, 0.6304], ["N", 0.769, 0.0808, 0.944], ["Ga", 0.7344, 0.2473, 0.9462], ["O", 0.694, 0.0954, 0.5216], ["O", 0.044, 0.623, 0.7305], ["Ga", 0.8999, 0.5887, 0.8118], ["O", 0.379, 0.7919, 0.6654], ["N", 0.174, 0.9305, 0.5202], ["Ga", 0.3207, 0.5589, 0.8979], ["O", 0.4633, 0.0795, 0.8168], ["O", 0.2837, 0.6007, 0.5184], ["Ga", 0.9189, 0.6637, 0.5671], ["N", 0.3886, 0.8116, 0.8176], ["O", 0.194, 0.1822, 0.5162], ["O", 0.4002, 0.3381, 0.7903], ["O", 0.0656, 0.5388, 0.4555], ["O", 0.088, 0.7319, 0.9623], ["O", 0.3794, 0.9202, 0.7382], ["Ga", 0.6855, 0.7719, 0.8679], ["O", 0.0129, 0.2259, 0.5829], ["Ga", 0.1387, 0.3957, 0.6854], ["Ga", 0.7145, 0.2778, 0.6202], ["Ga", 0.8922, 0.1461, 0.4703], ["O", 0.6519, 0.1871, 0.7712], ["O", 0.1517, 0.5954, 0.8866], ["Ga", 0.6968, 0.0598, 0.8018], ["O", 0.9276, 0.8995, 0.7193], ["O", 0.5712, 0.6971, 0.9695], ["O", 0.9124, 0.131, 0.8733], ["Ga", 0.4066, 0.6785, 0.786], ["Ga", 0.8317, 0.2449, 0.7004], ["O", 0.4036, 0.0124, 0.5286], ["N", 0.5925, 0.1529, 0.6183], ["N", 0.9833, 0.81, 0.5918], ["Ga", 0.3629, 0.1473, 0.494], ["O", 0.2696, 0.1451, 0.4487], ["O", 0.571, 0.2556, 0.9618], ["O", 0.6127, 0.9584, 0.7715], ["Ga", 0.5991, 0.7956, 0.5658], ["N", 0.0674, 0.6628, 0.5344], ["O", 0.9088, 0.5352, 0.8625], ["O", 0.7698, 0.2884, 0.5682], ["Ga", 0.1805, 0.563, 0.5615], ["O", 0.3843, 0.3672, 0.9916], ["Ga", 0.4655, 0.3138, 0.9221], ["Ga", 0.1381, 0.621, 0.6568], ["O", 0.7162, 0.7697, 0.8131], ["O", 0.8251, 0.8777, 0.8711], ["Ga", 0.6621, 0.6676, 0.7724], ["Ga", 0.453, 0.9315, 0.7883], ["O", 0.3795, 0.3555, 0.4291], ["O", 0.3381, 0.1106, 0.6652], ["O", 0.4111, 0.6948, 0.9027], ["N", 0.7664, 0.7538, 0.5589], ["O", 0.5364, 0.2242, 0.8835], ["O", 0.5745, 0.8904, 0.8737], ["Ga", 0.079, 0.5933, 0.9366], ["Ga", 0.929, 0.1582, 0.8193], ["O", 0.6966, 0.4944, 0.9534], ["O", 0.9318, 0.5307, 0.9418], ["N", 0.2189, 0.4956, 0.9498], ["Ga", 0.6364, 0.1547, 0.4761], ["Ga", 0.0251, 0.0266, 0.7049], ["N", 0.6038, 0.9266, 0.6927], ["O", 0.2172, 0.0411, 0.9632], ["Ga", 0.0981, 0.2227, 0.7527], ["Ga", 0.4764, 0.8231, 0.7049], ["O", 0.4485, 0.4037, 0.712], ["Ga", 0.9326, 0.1275, 0.6244], ["Ga", 0.423, 0.1855, 0.621], ["Ga", 0.7409, 0.3687, 0.781], ["N", 0.6826, 0.6268, 0.89], ["O", 0.5997, 0.9349, 0.5925], ["N", 0.7569, 0.5252, 0.517], ["Ga", 0.4742, 0.4501, 0.8252], ["O", 0.4924, 0.5237, 0.4669], ["Ga", 0.2727, 0.0762, 0.9152], ["Ga", 0.3294, 0.06, 0.7163], ["Ga", 0.3354, 0.4148, 0.7479], ["O", 0.8889, 0.8808, 0.9756], ["O", 0.8552, 0.0159, 0.8002], ["O", 0.4513, 0.7263, 0.5767], ["N", 0.7595, 0.1446, 0.4388], ["N", 0.8662, 0.2729, 0.6456], ["Ga", 0.6905, 0.2726, 0.8588], ["O", 0.778, 0.7319, 0.7307], ["O", 0.1014, 0.768, 0.6703], ["O", 0.1482, 0.0838, 0.8843], ["Ga", 0.5093, 0.3962, 0.501], ["Ga", 0.8782, 0.1779, 0.5476], ["Ga", 0.6082, 0.0676, 0.7259], ["Ga", 0.7932, 0.4015, 0.4831], ["O", 0.7622, 0.7084, 0.4572], ["Ga", 0.4197, 0.8255, 0.8712], ["O", 0.2934, 0.5676, 0.7678], ["O", 0.5202, 0.7201, 0.745], ["O", 0.3167, 0.2431, 0.9233], ["O", 0.5309, 0.5821, 0.8008], ["O", 0.172, 0.085, 0.7285], ["O", 0.8403, 0.328, 0.9831], ["Ga", 0.9979, 0.3805, 0.6153], ["Ga", 0.5179, 0.0612, 0.8691], ["O", 0.2258, 0.6318, 0.6089], ["Ga", 0.4701, 0.9072, 0.4911], ["O", 0.7929, 0.3626, 0.7323], ["Ga", 0.5639, 0.6044, 0.9264], ["Ga", 0.1486, 0.6474, 0.4839], ["Ga", 0.6578, 0.0786, 0.5714], ["O", 0.3435, 0.4755, 0.8531], ["Ga", 0.7144, 0.6841, 0.5066], ["Ga", 0.7651, 0.8635, 0.698], ["O", 0.1275, 0.2786, 0.6499], ["Ga", 0.4391, 0.6467, 0.5262], ["O", 0.4586, 0.143, 0.7349], ["O", 0.909, 0.507, 0.5878], ["O", 0.4188, 0.3507, 0.6247], ["O", 0.3859, 0.8728, 0.9825], ["Ga", 0.1911, 0.1307, 0.6408], ["Ga", 0.491, 0.2093, 0.7835], ["Ga", 0.0425, 0.1897, 0.8967], ["O", 0.0599, 0.2465, 0.9506], ["O", 0.8182, 0.2777, 0.8197], ["O", 0.4981, 0.4998, 0.5452], ["O", 0.2508, 0.5184, 0.6799], ["N", 0.5518, 0.7673, 0.5109], ["Ga", 0.1317, 0.5315, 0.7618], ["O", 0.7692, 0.5396, 0.7857], ["O", 0.6407, 0.3222, 0.4803], ["Ga", 0.101, 0.8232, 0.5517], ["N", 0.2764, 0.1435, 0.5923], ["Ga", 0.5078, 0.4639, 0.597], ["Ga", 0.1762, 0.2536, 0.5637], ["O", 0.2214, 0.874, 0.5953], ["O", 0.9461, 0.0647, 0.5136], ["O", 0.4253, 0.2736, 0.5182]]}, "structure_after_r2scan": {"lattice_angstrom": [[11.361, 0.0, 0.0], [0.0, 11.361, 0.0], [0.0, 0.0, 34.413]], "sites_fractional": [["Ge", 0.9816, 0.9942, 0.4055], ["Ge", 0.2712, 0.2485, 0.4112], ["Ge", 0.9722, 0.4813, 0.4171], ["Ge", 0.2531, 0.7654, 0.4285], ["Ge", 0.4556, 0.9877, 0.4173], ["Ge", 0.7697, 0.2678, 0.4066], ["Ge", 0.4612, 0.4825, 0.4181], ["Ge", 0.7786, 0.7798, 0.415], ["Ge", 0.1196, 0.3716, 0.3751], ["Ge", 0.376, 0.1199, 0.3662], ["Ge", 0.1338, 0.8701, 0.3757], ["Ge", 0.3595, 0.633, 0.3774], ["Ge", 0.6158, 0.3819, 0.3743], ["Ge", 0.8749, 0.1319, 0.3639], ["Ge", 0.6183, 0.8821, 0.3767], ["Ge", 0.8774, 0.6291, 0.3723], ["Ge", 0.007, 0.2541, 0.3285], ["Ge", 0.2453, 0.995, 0.33], ["Ge", 0.0046, 0.7517, 0.3317], ["Ge", 0.2473, 0.5001, 0.3333], ["Ge", 0.5039, 0.2526, 0.3302], ["Ge", 0.7428, 0.9975, 0.3307], ["Ge", 0.4984, 0.7486, 0.3342], ["Ge", 0.7474, 0.5027, 0.3322], ["Ge", 0.125, 0.125, 0.2889], ["Ge", 0.375, 0.375, 0.2889], ["Ge", 0.125, 0.625, 0.2889], ["Ge", 0.375, 0.875, 0.2889], ["Ge", 0.625, 0.125, 0.2889], ["Ge", 0.875, 0.375, 0.2889], ["Ge", 0.625, 0.625, 0.2889], ["Ge", 0.875, 0.875, 0.2889], ["Ge", 0.0, 0.0, 0.2476], ["Ge", 0.25, 0.25, 0.2476], ["Ge", 0.0, 0.5, 0.2476], ["Ge", 0.25, 0.75, 0.2476], ["Ge", 0.5, 0.0, 0.2476], ["Ge", 0.75, 0.25, 0.2476], ["Ge", 0.5, 0.5, 0.2476], ["Ge", 0.75, 0.75, 0.2476], ["Ge", 0.125, 0.375, 0.2063], ["Ge", 0.375, 0.125, 0.2063], ["Ge", 0.125, 0.875, 0.2063], ["Ge", 0.375, 0.625, 0.2063], ["Ge", 0.625, 0.375, 0.2063], ["Ge", 0.875, 0.125, 0.2063], ["Ge", 0.625, 0.875, 0.2063], ["Ge", 0.875, 0.625, 0.2063], ["Ge", 0.0, 0.25, 0.1651], ["Ge", 0.25, 0.0, 0.1651], ["Ge", 0.0, 0.75, 0.1651], ["Ge", 0.25, 0.5, 0.1651], ["Ge", 0.5, 0.25, 0.1651], ["Ge", 0.75, 0.0, 0.1651], ["Ge", 0.5, 0.75, 0.1651], ["Ge", 0.75, 0.5, 0.1651], ["Ge", 0.125, 0.125, 0.1238], ["Ge", 0.375, 0.375, 0.1238], ["Ge", 0.125, 0.625, 0.1238], ["Ge", 0.375, 0.875, 0.1238], ["Ge", 0.625, 0.125, 0.1238], ["Ge", 0.875, 0.375, 0.1238], ["Ge", 0.625, 0.625, 0.1238], ["Ge", 0.875, 0.875, 0.1238], ["Ge", 0.0014, 0.0009, 0.0832], ["Ge", 0.2484, 0.2472, 0.0815], ["Ge", 0.9989, 0.5028, 0.0815], ["Ge", 0.2475, 0.7469, 0.0827], ["Ge", 0.5066, 0.9996, 0.0825], ["Ge", 0.7491, 0.2512, 0.0819], ["Ge", 0.5013, 0.5011, 0.0828], ["Ge", 0.7476, 0.7503, 0.0798], ["Ge", 0.1205, 0.3751, 0.0397], ["Ge", 0.3842, 0.1253, 0.0421], ["Ge", 0.1287, 0.8798, 0.0431], ["Ge", 0.3739, 0.6253, 0.0408], ["Ge", 0.6497, 0.4025, 0.0421], ["Ge", 0.8742, 0.1182, 0.0404], ["Ge", 0.6318, 0.8844, 0.037], ["Ge", 0.8807, 0.6306, 0.0375], ["Ge", 0.9786, 0.2574, 0.9981], ["Ge", 0.2784, 0.9774, 0.0039], ["Ge", 0.9881, 0.7834, 0.0001], ["Ge", 0.2702, 0.4757, 1.0], ["Ge", 0.5004, 0.2837, 0.0115], ["Ge", 0.7793, 0.9918, 0.9905], ["Ge", 0.4825, 0.7711, 0.0028], ["Ge", 0.8045, 0.4923, 0.9857], ["O", 0.7391, 0.3319, 0.9014], ["Ga", 0.0815, 0.0511, 0.4989], ["O", 0.8714, 0.276, 0.503], ["Ga", 0.7435, 0.4517, 0.5655], ["O", 0.4346, 0.5706, 0.6343], ["O", 0.6642, 0.0866, 0.8559], ["O", 0.5848, 0.3537, 0.8217], ["O", 0.1213, 0.4048, 0.5754], ["N", 0.8003, 0.0526, 0.5884], ["O", 0.0216, 0.5032, 0.8069], ["Ga", 0.1724, 0.336, 0.9307], ["N", 0.37, 0.8697, 0.4419], ["O", 0.9212, 0.7368, 0.7957], ["O", 0.6376, 0.4333, 0.6087], ["N", 0.4916, 0.0558, 0.4643], ["Ga", 0.0443, 0.4771, 0.8595], ["N", 0.8474, 0.3909, 0.4323], ["O", 0.9372, 0.1626, 0.7231], ["O", 0.698, 0.1153, 0.6928], ["Ga", 0.3715, 0.4588, 0.6665], ["O", 0.3662, 0.9816, 0.893], ["O", 0.4444, 0.4699, 0.9208], ["Ga", 0.7817, 0.0187, 0.8937], ["O", 0.8861, 0.8884, 0.4271], ["N", 0.0302, 0.0247, 0.6495], ["Ga", 0.813, 0.8841, 0.5909], ["Ga", 0.2511, 0.9903, 0.5622], ["O", 0.0765, 0.3382, 0.8852], ["Ga", 0.3394, 0.708, 0.6214], ["Ga", 0.9173, 0.7352, 0.7384], ["O", 0.0435, 0.1914, 0.8025], ["N", 0.1401, 0.3652, 0.739], ["Ga", 0.7713, 0.5128, 0.9037], ["O", 0.0097, 0.4828, 0.6555], ["Ga", 0.8292, 0.8539, 0.8165], ["Ga", 0.6245, 0.0001, 0.6455], ["O", 0.7587, 0.8915, 0.6452], ["O", 0.0198, 0.0854, 0.4468], ["Ga", 0.0642, 0.8643, 0.6308], ["N", 0.7582, 0.0775, 0.9446], ["Ga", 0.7229, 0.2441, 0.947], ["O", 0.6759, 0.0992, 0.5229], ["O", 0.0155, 0.6148, 0.7306], ["Ga", 0.8738, 0.5811, 0.812], ["O", 0.3499, 0.7874, 0.6658], ["N", 0.1545, 0.9249, 0.5214], ["Ga", 0.2982, 0.5508, 0.8989], ["O", 0.4392, 0.0742, 0.8176], ["O", 0.2625, 0.5968, 0.5187], ["Ga", 0.8953, 0.6596, 0.5665], ["N", 0.3624, 0.8052, 0.8175], ["O", 0.1728, 0.1782, 0.5165], ["O", 0.3736, 0.3329, 0.7901], ["O", 0.052, 0.5346, 0.4567], ["O", 0.074, 0.7263, 0.9626], ["O", 0.3531, 0.9153, 0.7386], ["Ga", 0.661, 0.7668, 0.8666], ["O", 0.9875, 0.2203, 0.5831], ["Ga", 0.1125, 0.3897, 0.6852], ["Ga", 0.6888, 0.276, 0.62], ["Ga", 0.8769, 0.1434, 0.4702], ["O", 0.6257, 0.1813, 0.7718], ["O", 0.1254, 0.5882, 0.8877], ["Ga", 0.6705, 0.0535, 0.8021], ["O", 0.9004, 0.8922, 0.7194], ["O", 0.558, 0.7053, 0.9653], ["O", 0.8918, 0.1249, 0.8732], ["Ga", 0.3797, 0.6725, 0.7854], ["Ga", 0.805, 0.2397, 0.6998], ["O", 0.3829, 0.0092, 0.5294], ["N", 0.5673, 0.1504, 0.6186], ["N", 0.9596, 0.8063, 0.5915], ["Ga", 0.3425, 0.146, 0.4957], ["O", 0.2584, 0.1477, 0.4489], ["O", 0.5617, 0.2529, 0.9629], ["O", 0.586, 0.9533, 0.7717], ["Ga", 0.5742, 0.7925, 0.5664], ["N", 0.0449, 0.6594, 0.5342], ["O", 0.8847, 0.5282, 0.8634], ["O", 0.747, 0.2873, 0.5686], ["Ga", 0.1554, 0.5567, 0.561], ["O", 0.379, 0.364, 0.9904], ["Ga", 0.4489, 0.3089, 0.9251], ["Ga", 0.1105, 0.6143, 0.6563], ["O", 0.6901, 0.7652, 0.8121], ["O", 0.8002, 0.8722, 0.8705], ["Ga", 0.6353, 0.6606, 0.7721], ["Ga", 0.4267, 0.9264, 0.7886], ["O", 0.3744, 0.3546, 0.4278], ["O", 0.3136, 0.1057, 0.6656], ["O", 0.3863, 0.6889, 0.9026], ["N", 0.7415, 0.7503, 0.5597], ["O", 0.5152, 0.2169, 0.8855], ["O", 0.5495, 0.8838, 0.873], ["Ga", 0.0636, 0.5869, 0.9384], ["Ga", 0.9027, 0.1526, 0.8191], ["O", 0.6875, 0.4946, 0.9532], ["O", 0.9106, 0.5249, 0.9439], ["N", 0.2044, 0.4891, 0.9498], ["Ga", 0.6199, 0.1545, 0.4764], ["Ga", 0.9981, 0.0195, 0.7047], ["N", 0.5772, 0.9217, 0.6927], ["O", 0.2043, 0.0374, 0.9649], ["Ga", 0.0711, 0.216, 0.7521], ["Ga", 0.4493, 0.8188, 0.7047], ["O", 0.4206, 0.3988, 0.7113], ["Ga", 0.9081, 0.1235, 0.624], ["Ga", 0.3977, 0.1824, 0.621], ["Ga", 0.7138, 0.3606, 0.7814], ["N", 0.6548, 0.6198, 0.8871], ["O", 0.5734, 0.9318, 0.5929], ["N", 0.7383, 0.5243, 0.5171], ["Ga", 0.4465, 0.4439, 0.8252], ["O", 0.4772, 0.5237, 0.4675], ["Ga", 0.2532, 0.0718, 0.9163], ["Ga", 0.303, 0.0549, 0.7164], ["Ga", 0.3083, 0.4084, 0.7475], ["O", 0.883, 0.8801, 0.9774], ["O", 0.8292, 0.0106, 0.8], ["O", 0.425, 0.7245, 0.5765], ["N", 0.7433, 0.1432, 0.4393], ["N", 0.8408, 0.2685, 0.6455], ["Ga", 0.6638, 0.2649, 0.8593], ["O", 0.7504, 0.7236, 0.7305], ["O", 0.0722, 0.7604, 0.6703], ["O", 0.1286, 0.0769, 0.8854], ["Ga", 0.4924, 0.3946, 0.5014], ["Ga", 0.8471, 0.1703, 0.5471], ["Ga", 0.5811, 0.0624, 0.7262], ["Ga", 0.777, 0.3994, 0.4837], ["O", 0.747, 0.711, 0.4581], ["Ga", 0.3943, 0.8207, 0.871], ["O", 0.2662, 0.5608, 0.7678], ["O", 0.4936, 0.715, 0.7449], ["O", 0.2997, 0.2375, 0.9241], ["O", 0.5036, 0.5755, 0.8005], ["O", 0.1451, 0.0781, 0.7286], ["O", 0.8358, 0.3253, 0.9817], ["Ga", 0.9692, 0.3751, 0.6151], ["Ga", 0.4948, 0.0551, 0.8698], ["O", 0.1983, 0.6262, 0.6086], ["Ga", 0.451, 0.9054, 0.4918], ["O", 0.7654, 0.3551, 0.7327], ["Ga", 0.5375, 0.6065, 0.9245], ["Ga", 0.1322, 0.6461, 0.4845], ["Ga", 0.6314, 0.0741, 0.572], ["O", 0.3169, 0.4696, 0.8538], ["Ga", 0.6927, 0.6828, 0.5069], ["Ga", 0.7367, 0.8547, 0.6977], ["O", 0.104, 0.2717, 0.6504], ["Ga", 0.4175, 0.6437, 0.5264], ["O", 0.4315, 0.1371, 0.7357], ["O", 0.8844, 0.5038, 0.588], ["O", 0.3936, 0.3476, 0.6245], ["O", 0.3787, 0.874, 0.9836], ["Ga", 0.1663, 0.1245, 0.6411], ["Ga", 0.4647, 0.2038, 0.7841], ["Ga", 0.0227, 0.1837, 0.8964], ["O", 0.0464, 0.2384, 0.9508], ["O", 0.7916, 0.2716, 0.8202], ["O", 0.4777, 0.498, 0.5454], ["O", 0.2234, 0.5136, 0.6801], ["N", 0.5307, 0.7645, 0.5114], ["Ga", 0.1044, 0.5239, 0.7615], ["O", 0.742, 0.5318, 0.7865], ["O", 0.6237, 0.3221, 0.4799], ["Ga", 0.0803, 0.8173, 0.5525], ["N", 0.2514, 0.1379, 0.5927], ["Ga", 0.4831, 0.4625, 0.5974], ["Ga", 0.1495, 0.2478, 0.5642], ["O", 0.1998, 0.8668, 0.5965], ["O", 0.9235, 0.0587, 0.5139], ["O", 0.4092, 0.2715, 0.5188]]}, "definitions": "The barrier for holes is the channel's valence edge less the insulator's, and that for electrons is the insulator's conduction edge less the channel's. By our own rule, the glass's valence edge passes over one filled level for every 20 anions, which in oxides usually puts it 0.2 to 0.7 eV under the highest, and with nitrogen can put it further. Its conduction edge passes over up to as many empty levels that are spread over fewer than ten atoms.", "run_times": ["r²SCAN and HSE06 on the channel's crystal in our DFT code (8 atoms): 44 s on 16 vCPUs (Intel Xeon).", "melt, quench and vibrations of the glass with PET-MAD, 6 runs (130 atoms): 6,587 to 6,992 s each on 4 vCPUs (AMD EPYC).", "r²SCAN relaxation of the glass in our DFT code, 6 runs (130 atoms): 190 to 612 s each on 16 vCPUs (AMD EPYC, Intel Xeon).", "levels of the glass in our DFT code, once with HSE06 and twice with dielectric-dependent PBE0, 6 runs (130 atoms): 542 to 1,882 s each on 16 vCPUs (AMD EPYC, Intel Xeon).", "melt and quench of the insulator on the channel with PET-MAD, 10 runs (261 atoms): 1,251 to 1,640 s each on 16 vCPUs (AMD EPYC).", "r²SCAN relaxation of the stack in our DFT code, 10 runs (261 atoms): 333 to 1,346 s each on 16 vCPUs (AMD EPYC, Intel Xeon)."]}